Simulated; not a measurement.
{"formula": "AuCl3", "space_group": "P2_1/c", "property": "relaxed structure and ground state", "method": {"name": "r²SCAN+D3", "program": "dft", "in_general": "The crystal is relaxed with density functional theory in a plane-wave PAW code, using r²SCAN+D3, with spin. That is r²SCAN, a meta-GGA functional, with the D3(BJ) correction for dispersion forces. DFT starts from a learned potential's guess (PET-MAD or PET-OMat) where that lies near the starting structure, and from the starting structure too where the guess goes far. A few collinear magnetic orders are tried wherever a moment survives, and the relaxation keeps the starting symmetry unless such an order lowers it. All this is at 0 K, for perfectly ordered crystals, without zero-point energy, spin–orbit coupling or a Hubbard U. D3 adds an attraction between pairs of atoms, whose strength goes by their elements and their numbers of neighbours. It is used with Becke–Johnson damping and without its three-body term. D4 has one, but its pair terms differ too, since they depend on charges and have other fitted numbers. In the binding between layers, chains or molecules, that difference outweighed the triples in about half of 38 crystals that we compared. For some elements the pairs' strength can change abruptly with the number of neighbours, which put steps of up to 75 meV per atom in the energies of their measured crystals as we scaled the cells. Such steps turned up with Cr, Mn, Fe, Co, Ni, Ge, Mo, Tc, Ru, Pd, In, Sn, W, Re, Tl and Pb, though seldom with some of them."}, "values": {"volume_Å3_per_atom": 26.16, "density_g_per_cm3": 4.81, "formation_energy_eV_per_atom": -0.442, "band_gap_eV": 1.42, "least_direct_gap_eV": 1.51, "magnetic_order": "none"}, "structure": {"cell": {"a": 6.493, "b": 10.987, "c": 6.37, "beta": 112.9}, "sites": [["Au", "4e", 0.0352, 0.0878, 0.2373], ["Cl", "4e", 0.2007, 0.6604, 0.1074], ["Cl", "4e", 0.263, 0.0047, 0.0629], ["Cl", "4e", 0.3307, 0.1709, 0.5227]], "relaxed_in": "r²SCAN+D3", "starting_structure": "a measured one from the Crystallography Open Database", "before_relaxation": {"space_group": "P2_1/c", "cell": {"a": 6.57, "b": 11.04, "c": 6.44, "beta": 113.3}, "sites": [["Au", "4e", 0.0415, 0.0868, 0.2337], ["Cl", "4e", 0.18, 0.662, 0.105], ["Cl", "4e", 0.258, 0.003, 0.059], ["Cl", "4e", 0.335, 0.169, 0.509]]}}, "measured": ["Measured at an unlisted temperature: a = 6.570 Å, b = 11.040 Å, c = 6.440 Å and β = 113.30° (Clark et al., Acta Crystallographica, 1958; COD 2310075). The relaxed volume is 2.4% smaller. In the measured cell, the relaxed fractional coordinates put every atom within 0.14 Å of its measured place."], "notes_on_the_results": {"notes": ["Relaxed AuCl₃: space group P2_1/c, 16 atoms in the primitive cell, 26.16 Å³ per atom, 4.81 g/cm³", "Neighbours: Au has 4 Cl at 2.26 to 2.36 Å [AuCl₄ square, angles 85 to 93°]. Cl1 has 1 Au at 2.27 Å. Cl2 has 2 Au at 2.35 and 2.36 Å (95° apart). Cl3 has 1 Au at 2.26 Å. The shortest Au–Au distance is 3.46 Å.", "The strongest bonds, judged by their lengths, form separate Au₂Cl₆ groups, and the shortest contact between those is Cl–Cl at 3.45 Å.", "DFT ends in this structure both from the starting structure and from a learned potential's guess.", "Formation energy: −0.442 eV per atom, from fcc Au (space group Fm-3m) and Cl₂ molecules.", "Magnetism: no moments survive from a start with parallel spins.", "Band gap (r²SCAN+D3): 1.42 eV, indirect, from the zone-boundary point k = (0.5, 0, 0) to a point near k = (0.43, 0, −0.57). The least direct gap is 1.51 eV, at a point near k = (0.56, 0, −0.22). Here k is in the reciprocal axes of the conventional cell."]}, "run_times": {"this_calculation": ["r²SCAN+D3 single point, 2 runs (16 atoms, spin-polarised): 16 s (20 k-points) and 18 s (24 k-points) on 4 vCPUs (AMD EPYC).", "r²SCAN+D3 relaxation, 4 runs (16 atoms): from 8 s (18 k-points, 8 steps) to 24 s (18 k-points, 4 steps) on 16 vCPUs, summing to 50 s.", "r²SCAN+D3 single point with band energies, 3 runs (16 atoms, 32 k-points): from 8 s (bands at 47 k-points) to 16 s (bands at 25 k-points) on 16 vCPUs, summing to 40 s.", "s-dftd3, D3 dispersion energies at several volumes (16 atoms): 1 s on 4 vCPUs (AMD EPYC).", "Together these used 26 vCPU-minutes."]}}